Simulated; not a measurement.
{"formula": "La2MnRhSi4", "space_group": "Amm2", "property": "magnetic ordering temperature, exchange couplings and magnons", "method": {"name": "r²SCAN linear response, with a classical Monte Carlo", "program": "The DFT code and UppASD 6.0.2"}, "notes": ["These values belong to the calculated collinear order, which may well not be the real one, and another order would have others.", "The spins are turned slightly, with all the electrons free to relax, and the energy is mapped on E = −Σ J e·e over pairs of unit vectors, so a positive J favours parallel spins.", "The Curie–Weiss temperature is much rougher than an ordering temperature, and can have the wrong sign where couplings compete.", "A coupling's neighbours are the number of such pairs that an atom of its first site has, on average.", "The remaining notes are on the crystal's structure and ground state.", "r²SCAN can give a metal moments that are too large, or that the real one lacks, and can choose the wrong order."], "caution": "Some of these results are doubtful; see the notes after them.", "values": {"neel_temperature_K": 188, "mean_field_temperature_K": 333, "curie_weiss_temperature_K": -395, "model_keeps_the_order": true, "magnon_bandwidth_meV": 61, "fastest_magnon_speed_km_per_s": 33, "mean_spins_with_what_they_induce_μB": {"Mn": 3.66}, "chief_couplings": [{"pair": "Mn–Mn", "distance_Å": 4.14, "neighbours": 2, "spins": "parallel", "J_meV": 3.3}, {"pair": "Mn–Mn", "distance_Å": 4.24, "neighbours": 2, "spins": "opposed", "J_meV": -5.4}, {"pair": "Mn–Mn", "distance_Å": 5.92, "neighbours": 4, "spins": "opposed", "J_meV": -18.7}, {"pair": "Mn–Mn", "distance_Å": 8.28, "neighbours": 2, "spins": "parallel", "J_meV": -5.2}, {"pair": "Mn–Mn", "distance_Å": 8.98, "neighbours": 2, "spins": "parallel", "J_meV": 2.5}, {"pair": "Mn–Mn", "distance_Å": 8.98, "neighbours": 2, "spins": "opposed", "J_meV": 1.2}, {"pair": "Mn–Mn", "distance_Å": 9.89, "neighbours": 8, "spins": "half opposed", "J_meV": -1.7}]}, "structure": {"cell": {"a": 4.139, "b": 4.239, "c": 17.456}, "sites": [["La", "2a", 0, 0, 0], ["La", "2b", 0.5, 0, 0.2029], ["Mn", "2a", 0, 0, 0.3501], ["Rh", "2b", 0.5, 0, 0.853], ["Si", "2a", 0, 0, 0.6362], ["Si", "2a", 0, 0, 0.7774], ["Si", "2b", 0.5, 0, 0.4256], ["Si", "2b", 0.5, 0, 0.5655]], "relaxed_in": "r²SCAN", "starting_structure": "a calculated one from the Open Quantum Materials Database"}, "ground_state": {"method": "r²SCAN", "program": "dft", "energy_above_hull_meV_per_atom": 16, "magnetic_order": "antiferromagnetic"}, "notes_on_the_results": {"notes": ["In this calculation it is a metal.", "All of one atom's couplings add up to: Mn +87.4 meV. In such a sum each counts as positive where it favours this order. The model fades them out between 12 and 24 Å, and each sum is of the faded ones, though the chief couplings are given whole. In the model, parallel spins lie 94 meV per spin above this order, with the structure held.", "In the model this order is stable against every small turn, so no spiral, canting or other order lies lower.", "In one direction its order has next to no stiffness, since its layers or chains are hardly coupled or since couplings cancel, and a lone layer or chain of such spins never quite orders. So the Monte Carlo's figure is only an estimate: the temperature at which the order spreads across the finite sample that was simulated, or across one of its layers. Whether and where the real crystal orders would depend on its anisotropy and on quantum fluctuations, which are left out.", "The magnons are from linear spin-wave theory without anisotropy. The long waves' speed in the slowest direction couldn't be settled. The higher magnons would be broadened by the electrons' spin flips.", "The response is on a k-mesh of 288 points, with a smearing of 0.1 eV.", "A metal's distant couplings converge slowly. In our test on 142 metals of up to 16 atoms, by the force theorem, a k-mesh 1.5 times as fine, with the couplings faded out by 36 Å, changed the mean-field temperature by a median 1%. It changed those stiffnesses and magnon speeds that we would give as values by a median 3%, and one in ten by over 14%, and it reversed the order's stability against small turns in 9 of the metals."]}, "run_times": {"this_property": ["r²SCAN single point (16 atoms, 48 k-points, spin-polarised, light settings): 26 s on 4 vCPUs (AMD EPYC).", "r²SCAN single point with exchange couplings (16 atoms, 288 k-points, spin-polarised): 6.6 min on 16 vCPUs (Intel Xeon).", "UppASD, classical Heisenberg Monte Carlo temperature scan with the model's ground state and spin waves (2 spins and 370 couplings per cell, supercells of some thousands of spins): 3.8 min on 2 vCPUs (AMD EPYC).", "Together these used 1.9 vCPU-hours."]}}